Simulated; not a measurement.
{"step": "Zn(C2H5)* + MoO2I2* → Zn(C2H5)I* + MoO2I*", "face": "Mo(110)", "about": "Part of a network of reactions for the thermal atomic layer deposition of Mo on itself. The slab was cut from the crystal at rev-vdW-DF2's lattice (a = 3.149 Å), and is 6.7 Å thick, with its lowest 50% of atoms held. In rev-vdW-DF2's tests of this slab with Cl, CO and an adatom, a finer k-mesh than the energies' moved an energy of adsorption by up to 0.03 eV (1.5%), a wider cell (where the site was the same) by 0.02 eV (0.8%), and more held layers by 0.02 eV (0.9%), where the percentages are of those energies' mean size. ", "method": "Plane-wave PAW DFT in our DFT code. rev-vdW-DF2 made the structures and vibrations, from starts that learned potentials proposed, and r²SCAN+rVV10, optB88-vdW and RPBE are single points on those structures. optB88-vdW is close kin to rev-vdW-DF2, so their agreement shows little, and RPBE has no dispersion, so it binds large fragments too weakly. A star marks what is adsorbed. Each fragment is alone in its cell on a clean face, where a film that grows is crowded and rough. Energies are electronic, with no zero-point energy unless they say so. The slab is Mo64, with its lowest 32 atoms held, in a cell of 1.12 nm² by 25 Å, with a dipole correction. Its k-mesh is 2×2 shifted for structures and 3×3 for energies, which are extrapolated from a Gaussian smearing of 0.2 eV. Each energy had a search for lower electronic states. rev-vdW-DF2's also tested for a magnet, and the other methods have spin only where it found one. Reactants and products are each at their lowest found, and apart, from runs that aren't among those timed here. For a metal complex that any cycle doses, a whole silane, H2, O2, O3 and N2O, that is only among the forms in which it lands from the gas.", "search": "The learned potential PET-MAD began 36 scans and 80 guesses with the bonds half made, and refined the lowest.", "known_errors": ["Against 9 binding energies of H, O and small molecules on Ru, Rh and Ir, derived from measurements, the mean absolute error was 0.33 eV (29% of the mean size) in rev-vdW-DF2, 0.49 (43%) in r²SCAN+rVV10, 0.33 (29%) in optB88-vdW and 0.29 (25%) in RPBE. In rev-vdW-DF2, all of them were too strong. RPBE's error is mostly that of NH₃ and two alkanes, which it binds too weakly or not at all. In rev-vdW-DF2, 7 differences between them of over 0.2 eV (0.61 on average) were 25% off, and 100% had the right sign. So rev-vdW-DF2 missed our pass mark (0.2 eV and 25%, with differences under 50% off and 85% right in sign). Trends between faces are barely tested. No measured case had a halogen, a precursor or a large ligand, or was on Mo or a compound.", "In all 26 whole reactions that were checked against tabulated enthalpies (of metal halides, carbonyls and RuO₄), all four methods put the way from the gaseous precursor to the film too far uphill, by a mean 1.6 to 1.9 eV a molecule (47% to 57% of the mean size). Their spread doesn't show this error, and how it's shared among the steps is unknown.", "A random 162 steps were searched again on PET-MAD alone, about three times as hard and from another seed. In rev-vdW-DF2 its top was over 0.1 eV lower (about 14% of a typical barrier) in 24, and that much higher in 11. Only 10 of the lower ones were converged saddles that lead to the products, and those were at most 0.5 eV lower.", "As a test of the program alone, VASP made r²SCAN+rVV10 single points on the same structures for 1099 steps of smaller fragments without spin. Its barriers differed from our DFT code's by a mean 0.004 eV (0.6% of their mean size), and by at most 0.03."], "outcome": "Its barrier is unknown, which doesn't show that the step is slow. The search with the potential found no path from these reactants to these products.", "notes": ["Zn(C2H5)I* has no energy, as it relaxed to Zn(C2H5)* + I*."], "notes_on_the_results": {"doubts": ["MoO2I* is 0.47 eV higher in rev-vdW-DF2 in the lowest pose found with no bond past the usual limit."]}, "run_times": ["a search for a fragment's poses with the learned potential PET-MAD (108 atoms): 475 s on 16 vCPUs (Intel Xeon).", "a search for a step's saddles with the learned potential PET-MAD (113 atoms): 1,407 s on 16 vCPUs (Intel Xeon)."]}